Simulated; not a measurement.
{"formula": "ReBr2Cl3", "space_group": "P-1", "property": "magnetic ground state among collinear orders", "method": {"name": "r²SCAN+rVV10", "program": "dft", "known_error": "On oxides and halides that come out as metals without a U in our tests, it told rightly whether a magnet has a net moment or is an antiferromagnet in 25 of 44, and gave moments to 32 of 38 that have no magnetic order. Its competing phases and elements may have used any of our builds. Put on one zero, their energies agreed within 0.13 meV per atom in nine of ten, but about one magnetic run in fifty ended in another state."}, "notes": ["The moments are spins alone, and a site's is that within a sphere whose radius is about 0.4 of its atom's shortest bond. That holds only a third to three quarters of a 4d or 5d ion's spin.", "A label such as Br2 counts that element's sites, in the structure's order.", "The values with spin–orbit coupling rest on a further run, with no atom moved and the spins started along c. All the others leave it out.", "The polarisation is averaged over about 0.1 eV.", "Without a U, r²SCAN+rVV10 can turn an insulating oxide or halide with moments into a metal.", "The magnetic orders were compared without spin–orbit coupling, which is strong on Re, and can change which is lowest.", "r²SCAN+rVV10 can give a metal moments that are too large, or that the real one lacks, and can choose the wrong order."], "caution": "Some of these results are doubtful; see the notes after them.", "values": {"magnetic_order": "ferromagnetic", "kind_of_order_is_decided_in_this_method": true, "net_moment_μB_per_formula_unit": 2.0, "magnetisation_T": 0.15, "site_moments_μB": {"Re": 1.2, "Br2": 0.05, "Cl1": 0.04}, "spin_polarisation_at_fermi_level_percent": 100, "whole_band_gap_of_the_insulating_spin_eV": 1.82, "with_spin_orbit": {"sizes_of_spin_moments_μB": {"Re": 1.15}, "net_spin_moment_μB_per_formula_unit": 1.93}, "without_it_on_the_same_k_points": {"sizes_of_spin_moments_μB": {"Re": 1.2}, "net_spin_moment_μB_per_formula_unit": 2.0}, "list_of_orders": [{"order": "parallel spins", "energy_meV_per_magnetic_atom": 0}, {"order": "spins opposed in all of the Re–Re pairs at 3.74 Å, none at 6.01 Å, none at 6.05 Å and all at 6.88 Å", "energy_meV_per_magnetic_atom": 12.6}, {"order": "spins opposed in half of the Re–Re pairs at 3.74 Å, half at 6.01 Å, none at 6.05 Å and all at 6.88 Å", "energy_meV_per_magnetic_atom": 25}, {"order": "spins opposed in half of the Re–Re pairs at 3.74 Å, half at 6.01 Å, none at 6.05 Å and none at 6.88 Å", "energy_meV_per_magnetic_atom": 26}]}, "structure": {"cell": {"a": 6.007, "b": 6.648, "c": 9.13, "alpha": 107.75, "beta": 90.9, "gamma": 114.88}, "sites": [["Re", "2i", 0.0956, 0.2016, 0.208], ["Br", "2i", 0.0885, 0.8179, 0.5631], ["Br", "2i", 0.4524, 0.5722, 0.3327], ["Cl", "2i", 0.1268, 0.6285, 0.8624], ["Cl", "2i", 0.2475, 0.1817, 0.9551], ["Cl", "2i", 0.2991, -0.0084, 0.2386]], "relaxed_in": "r²SCAN+rVV10", "starting_structure": "a calculated one from the Open Quantum Materials Database"}, "ground_state": {"method": "r²SCAN+rVV10", "program": "dft", "energy_above_hull_meV_per_atom": 0}, "notes_on_the_results": {"notes": ["By their coarse meshes of k-points, the list's energies can be several meV off.", "This is the lowest state found from 20 collinear starts. The list's distances and energies, per Re, are from rougher runs with fewer k-points, on the structure relaxed from parallel spins. With the two compared states relaxed and with the full k-points, the best other state lies 11.4 meV per Re higher. The list leaves out further states, from +27 up.", "It is a half-metal, with its gap in the minority spin. The crystal's molecules are separate and have unpaired electrons, so the run could miss a gap that needs those to stay on their own molecules, or the molecules to distort or pair up."]}}